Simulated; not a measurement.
{"material": "amorphous La₀.₉Ga₀.₁O₁.₅ on GaN", "family": "amorphous insulators on GaN and silicon carbide", "design": {"channel": "GaN", "host": "La", "guest": "Ga", "share": 0.1, "nitrogen": 0}, "what": "one periodic stack of amorphous La₀.₉Ga₀.₁O₁.₅ and GaN(0001), with two interfaces", "formula": "Ga124La36H18N120O69", "method": "Quenched from the melt with the learned potential PET-MAD, and partly relaxed in r²SCAN with the channel's inner planes held. The barriers use this stack's line-up, HSE06 edges for the channel, and dielectric-dependent PBE0 edges for the vibrating glass. The channel is two mirrored halves, whose backs are capped with hydrogen and face each other across a gap.", "check_against_measurements": {"summary": "Barriers for holes were compared with 18 photoemission values from three groups, mostly of simple oxides on GaN. A change of insulator within one group's values was 0.63 eV off, against 1.03 eV for predicting no change, but among the metal oxides alone it was hardly better than predicting no change. Barriers for electrons failed the same check (1.6 eV off, no better than no change), and oxynitrides, the interface's own dipole and the other properties are unchecked.", "properties": {"barrier for holes": {"bar": "missed, with an error in a change of 0.63 eV, where 0.5 was allowed and predicting no change gives 1.03", "least_change_taken_as_resolved": "0.65 eV"}}, "failed": {"barrier for electrons": "an error in a change of 1.63 eV, against a bar of 0.50 and 1.60 for predicting no change"}}, "known_limit": "Against 12 measured cases on GaN and SiC, ten of this method's conduction edges were within about 0.8 eV, as often high as low. MgO's was about 3 eV too low, and that of an oxide of Al and Ti 1.5 eV too high. So a change in the barrier for electrons between insulators was no better than predicting none.", "caveats": ["By our own rule, a cell is partly crystallised if its cations' strongest Bragg peak is over half a perfect crystal's. Glassy ones have 0.15 to 0.4 of it, and some lie between.", "The hybrid's gaps of these glasses can miss those of real films by about 2 eV either way. Silica's is 9.9 eV against a measured 8.9 (Afanas'ev and Stesmans, 2000), and MgO's barriers on GaN are 2.3 eV for holes and 0.1 for electrons, against a measured 1.2 and 2.8 (Supardan and colleagues, 2019)."], "against_photoemission": "This very pair wasn't compared. In the check's La₂O₃ on GaN, the barrier for holes is 0.97 eV below one group's measured value. This design may miss by another amount.", "quench_ps": 13.8, "partly_crystallised": false, "strongest_bragg_peak_of_the_cations": 0.246, "barriers_ev": {"electrons": 2.12, "holes": -0.065}, "r2scan_gap_at_one_k_point_ev": 1.734, "largest_force_left_ev_angstrom": 0.26, "structure_from_learned_potential": {"lattice_angstrom": [[9.567, 5.524, 0.0], [-9.567, 5.524, 0.0], [0.0, 0.0, 48.799]], "sites_fractional": [["Ga", 0.0012, 0.4964, 0.5753], ["Ga", 0.1674, 0.8344, 0.5669], ["Ga", 0.0044, 0.0054, 0.5772], ["Ga", 0.1751, 0.3366, 0.5737], ["Ga", 0.3391, 0.6667, 0.5765], ["Ga", 0.3364, 0.1681, 0.576], ["Ga", 0.513, 0.505, 0.5782], ["Ga", 0.6716, 0.8356, 0.576], ["Ga", 0.4997, 0.994, 0.5749], ["Ga", 0.6664, 0.3304, 0.5659], ["Ga", 0.8378, 0.6665, 0.5765], ["Ga", 0.8357, 0.1665, 0.5718], ["N", 0.1679, 0.6656, 0.5626], ["N", 0.3364, 0.0016, 0.5617], ["N", 0.1714, 0.1667, 0.5621], ["N", 0.3441, 0.5032, 0.5627], ["N", 0.5026, 0.8316, 0.5618], ["N", 0.5008, 0.3342, 0.5618], ["N", 0.675, 0.67, 0.5624], ["N", 0.8383, 0.0007, 0.5616], ["N", 0.6642, 0.1618, 0.5606], ["N", 0.8359, 0.4987, 0.5619], ["N", 0.0008, 0.8358, 0.562], ["N", 0.0053, 0.3352, 0.5608], ["Ga", 0.1675, 0.6645, 0.5211], ["Ga", 0.3359, 0.0026, 0.5208], ["Ga", 0.1664, 0.166, 0.522], ["Ga", 0.3356, 0.5008, 0.5224], ["Ga", 0.5006, 0.8324, 0.5219], ["Ga", 0.4974, 0.3343, 0.521], ["Ga", 0.667, 0.6669, 0.5225], ["Ga", 0.8338, 0.9987, 0.5217], ["Ga", 0.6663, 0.1639, 0.5201], ["Ga", 0.836, 0.5026, 0.5208], ["Ga", 0.9976, 0.8341, 0.5212], ["Ga", 0.0012, 0.3337, 0.5211], ["N", 0.0, 0.5, 0.5086], ["N", 0.1667, 0.8333, 0.5086], ["N", 0.0, 0.0, 0.5086], ["N", 0.1667, 0.3333, 0.5086], ["N", 0.3333, 0.6667, 0.5086], ["N", 0.3333, 0.1667, 0.5086], ["N", 0.5, 0.5, 0.5086], ["N", 0.6667, 0.8333, 0.5086], ["N", 0.5, 0.0, 0.5086], ["N", 0.6667, 0.3333, 0.5086], ["N", 0.8333, 0.6667, 0.5086], ["N", 0.8333, 0.1667, 0.5086], ["Ga", 0.0, 0.5, 0.4685], ["Ga", 0.1667, 0.8333, 0.4685], ["Ga", 0.0, 0.0, 0.4685], ["Ga", 0.1667, 0.3333, 0.4685], ["Ga", 0.3333, 0.6667, 0.4685], ["Ga", 0.3333, 0.1667, 0.4685], ["Ga", 0.5, 0.5, 0.4685], ["Ga", 0.6667, 0.8333, 0.4685], ["Ga", 0.5, 0.0, 0.4685], ["Ga", 0.6667, 0.3333, 0.4685], ["Ga", 0.8333, 0.6667, 0.4685], ["Ga", 0.8333, 0.1667, 0.4685], ["N", 0.1667, 0.6667, 0.4554], ["N", 0.3333, 1.0, 0.4554], ["N", 0.1667, 0.1667, 0.4554], ["N", 0.3333, 0.5, 0.4554], ["N", 0.5, 0.8333, 0.4554], ["N", 0.5, 0.3333, 0.4554], ["N", 0.6667, 0.6667, 0.4554], ["N", 0.8333, 1.0, 0.4554], ["N", 0.6667, 0.1667, 0.4554], ["N", 0.8333, 0.5, 0.4554], ["N", 0.0, 0.8333, 0.4554], ["N", 1.0, 0.3333, 0.4554], ["Ga", 0.1667, 0.6667, 0.4153], ["Ga", 0.3333, 1.0, 0.4153], ["Ga", 0.1667, 0.1667, 0.4153], ["Ga", 0.3333, 0.5, 0.4153], ["Ga", 0.5, 0.8333, 0.4153], ["Ga", 0.5, 0.3333, 0.4153], ["Ga", 0.6667, 0.6667, 0.4153], ["Ga", 0.8333, 1.0, 0.4153], ["Ga", 0.6667, 0.1667, 0.4153], ["Ga", 0.8333, 0.5, 0.4153], ["Ga", 0.0, 0.8333, 0.4153], ["Ga", 1.0, 0.3333, 0.4153], ["N", 0.0, 0.5, 0.4022], ["N", 0.1667, 0.8333, 0.4022], ["N", 0.0, 0.0, 0.4022], ["N", 0.1667, 0.3333, 0.4022], ["N", 0.3333, 0.6667, 0.4022], ["N", 0.3333, 0.1667, 0.4022], ["N", 0.5, 0.5, 0.4022], ["N", 0.6667, 0.8333, 0.4022], ["N", 0.5, 0.0, 0.4022], ["N", 0.6667, 0.3333, 0.4022], ["N", 0.8333, 0.6667, 0.4022], ["N", 0.8333, 0.1667, 0.4022], ["Ga", 0.0, 0.5, 0.3621], ["Ga", 0.1667, 0.8333, 0.3621], ["Ga", 0.0, 0.0, 0.3621], ["Ga", 0.1667, 0.3333, 0.3621], ["Ga", 0.3333, 0.6667, 0.3621], ["Ga", 0.3333, 0.1667, 0.3621], ["Ga", 0.5, 0.5, 0.3621], ["Ga", 0.6667, 0.8333, 0.3621], ["Ga", 0.5, 0.0, 0.3621], ["Ga", 0.6667, 0.3333, 0.3621], ["Ga", 0.8333, 0.6667, 0.3621], ["Ga", 0.8333, 0.1667, 0.3621], ["N", 0.1667, 0.6667, 0.349], ["N", 0.3333, 1.0, 0.349], ["N", 0.1667, 0.1667, 0.349], ["N", 0.3333, 0.5, 0.349], ["N", 0.5, 0.8333, 0.349], ["N", 0.5, 0.3333, 0.349], ["N", 0.6667, 0.6667, 0.349], ["N", 0.8333, 1.0, 0.349], ["N", 0.6667, 0.1667, 0.349], ["N", 0.8333, 0.5, 0.349], ["N", 0.0, 0.8333, 0.349], ["N", 1.0, 0.3333, 0.349], ["H", 0.3333, 1.0, 0.3281], ["H", 0.1667, 0.1667, 0.3281], ["H", 0.3333, 0.5, 0.3281], ["H", 0.5, 0.8333, 0.3281], ["H", 0.6667, 0.6667, 0.3281], ["H", 0.6667, 0.1667, 0.3281], ["H", 0.8333, 0.5, 0.3281], ["H", 0.0, 0.8333, 0.3281], ["H", 1.0, 0.3333, 0.3281], ["Ga", 0.0009, 0.4987, 0.0114], ["Ga", 0.1593, 0.8252, 0.9974], ["Ga", 0.0038, 0.0028, 0.9986], ["Ga", 0.1696, 0.3508, 0.9989], ["Ga", 0.3334, 0.6664, 0.0096], ["Ga", 0.3357, 0.1752, 0.9963], ["Ga", 0.5021, 0.504, 0.0019], ["Ga", 0.6702, 0.8368, 0.9995], ["Ga", 0.4918, 0.9977, 0.9974], ["Ga", 0.6689, 0.3271, 0.9991], ["Ga", 0.8287, 0.6629, 0.9991], ["Ga", 0.836, 0.167, 0.0015], ["N", 0.1673, 0.6683, 0.0152], ["N", 0.3256, 0.9995, 0.0109], ["N", 0.1696, 0.1776, 0.0109], ["N", 0.3357, 0.5015, 0.0156], ["N", 0.5003, 0.8357, 0.0129], ["N", 0.5049, 0.3352, 0.0122], ["N", 0.6683, 0.6707, 0.0137], ["N", 0.836, 1.0, 0.0132], ["N", 0.6624, 0.1596, 0.0127], ["N", 0.8323, 0.498, 0.0137], ["N", 0.9973, 0.8304, 0.012], ["N", 0.0007, 0.3324, 0.0159], ["Ga", 0.1675, 0.67, 0.0559], ["Ga", 0.3324, 0.0007, 0.0517], ["Ga", 0.1676, 0.1677, 0.0518], ["Ga", 0.3333, 0.4973, 0.0551], ["Ga", 0.5037, 0.8373, 0.0539], ["Ga", 0.4999, 0.3322, 0.0526], ["Ga", 0.6673, 0.6678, 0.0533], ["Ga", 0.8344, 0.9995, 0.0531], ["Ga", 0.6657, 0.1656, 0.0528], ["Ga", 0.8293, 0.4998, 0.0544], ["Ga", 0.9996, 0.8333, 0.0523], ["Ga", 0.0003, 0.3299, 0.0553], ["N", 0.0, 0.5, 0.0663], ["N", 0.1667, 0.8333, 0.0663], ["N", 0.0, 0.0, 0.0663], ["N", 0.1667, 0.3333, 0.0663], ["N", 0.3333, 0.6667, 0.0663], ["N", 0.3333, 0.1667, 0.0663], ["N", 0.5, 0.5, 0.0663], ["N", 0.6667, 0.8333, 0.0663], ["N", 0.5, 0.0, 0.0663], ["N", 0.6667, 0.3333, 0.0663], ["N", 0.8333, 0.6667, 0.0663], ["N", 0.8333, 0.1667, 0.0663], ["Ga", 0.0, 0.5, 0.1064], ["Ga", 0.1667, 0.8333, 0.1064], ["Ga", 0.0, 0.0, 0.1064], ["Ga", 0.1667, 0.3333, 0.1064], ["Ga", 0.3333, 0.6667, 0.1064], ["Ga", 0.3333, 0.1667, 0.1064], ["Ga", 0.5, 0.5, 0.1064], ["Ga", 0.6667, 0.8333, 0.1064], ["Ga", 0.5, 0.0, 0.1064], ["Ga", 0.6667, 0.3333, 0.1064], ["Ga", 0.8333, 0.6667, 0.1064], ["Ga", 0.8333, 0.1667, 0.1064], ["N", 0.1667, 0.6667, 0.1196], ["N", 0.3333, 1.0, 0.1196], ["N", 0.1667, 0.1667, 0.1196], ["N", 0.3333, 0.5, 0.1196], ["N", 0.5, 0.8333, 0.1196], ["N", 0.5, 0.3333, 0.1196], ["N", 0.6667, 0.6667, 0.1196], ["N", 0.8333, 1.0, 0.1196], ["N", 0.6667, 0.1667, 0.1196], ["N", 0.8333, 0.5, 0.1196], ["N", 0.0, 0.8333, 0.1196], ["N", 1.0, 0.3333, 0.1196], ["Ga", 0.1667, 0.6667, 0.1597], ["Ga", 0.3333, 1.0, 0.1597], ["Ga", 0.1667, 0.1667, 0.1597], ["Ga", 0.3333, 0.5, 0.1597], ["Ga", 0.5, 0.8333, 0.1597], ["Ga", 0.5, 0.3333, 0.1597], ["Ga", 0.6667, 0.6667, 0.1597], ["Ga", 0.8333, 1.0, 0.1597], ["Ga", 0.6667, 0.1667, 0.1597], ["Ga", 0.8333, 0.5, 0.1597], ["Ga", 0.0, 0.8333, 0.1597], ["Ga", 1.0, 0.3333, 0.1597], ["N", 0.0, 0.5, 0.1728], ["N", 0.1667, 0.8333, 0.1728], ["N", 0.0, 0.0, 0.1728], ["N", 0.1667, 0.3333, 0.1728], ["N", 0.3333, 0.6667, 0.1728], ["N", 0.3333, 0.1667, 0.1728], ["N", 0.5, 0.5, 0.1728], ["N", 0.6667, 0.8333, 0.1728], ["N", 0.5, 0.0, 0.1728], ["N", 0.6667, 0.3333, 0.1728], ["N", 0.8333, 0.6667, 0.1728], ["N", 0.8333, 0.1667, 0.1728], ["Ga", 0.0, 0.5, 0.2129], ["Ga", 0.1667, 0.8333, 0.2129], ["Ga", 0.0, 0.0, 0.2129], ["Ga", 0.1667, 0.3333, 0.2129], ["Ga", 0.3333, 0.6667, 0.2129], ["Ga", 0.3333, 0.1667, 0.2129], ["Ga", 0.5, 0.5, 0.2129], ["Ga", 0.6667, 0.8333, 0.2129], ["Ga", 0.5, 0.0, 0.2129], ["Ga", 0.6667, 0.3333, 0.2129], ["Ga", 0.8333, 0.6667, 0.2129], ["Ga", 0.8333, 0.1667, 0.2129], ["N", 0.1667, 0.6667, 0.226], ["N", 0.3333, 1.0, 0.226], ["N", 0.1667, 0.1667, 0.226], ["N", 0.3333, 0.5, 0.226], ["N", 0.5, 0.8333, 0.226], ["N", 0.5, 0.3333, 0.226], ["N", 0.6667, 0.6667, 0.226], ["N", 0.8333, 1.0, 0.226], ["N", 0.6667, 0.1667, 0.226], ["N", 0.8333, 0.5, 0.226], ["N", 0.0, 0.8333, 0.226], ["N", 1.0, 0.3333, 0.226], ["H", 0.3333, 1.0, 0.2469], ["H", 0.1667, 0.1667, 0.2469], ["H", 0.3333, 0.5, 0.2469], ["H", 0.5, 0.8333, 0.2469], ["H", 0.6667, 0.6667, 0.2469], ["H", 0.6667, 0.1667, 0.2469], ["H", 0.8333, 0.5, 0.2469], ["H", 0.0, 0.8333, 0.2469], ["H", 1.0, 0.3333, 0.2469], ["La", 0.1913, 0.1926, 0.6466], ["O", 0.9053, 0.6212, 0.7924], ["O", 0.6615, 0.8436, 0.9616], ["O", 0.5441, 0.6093, 0.7196], ["O", 0.3224, 0.2835, 0.8408], ["O", 0.6974, 0.3267, 0.9615], ["O", 0.1858, 0.0241, 0.7481], ["La", 0.6803, 0.3297, 0.7959], ["La", 0.6859, 0.0292, 0.6419], ["La", 0.873, 0.133, 0.8077], ["La", 0.8391, 0.7445, 0.8242], ["O", 0.1888, 0.2496, 0.8979], ["La", 0.7469, 0.4447, 0.6405], ["O", 0.2411, 0.7716, 0.7989], ["O", 0.1641, 0.3332, 0.6113], ["O", 0.9405, 0.3265, 0.9149], ["O", 0.3268, 0.6652, 0.6137], ["La", 0.586, 0.431, 0.9387], ["O", 0.6788, 0.4244, 0.7472], ["La", 0.6873, 0.148, 0.7307], ["La", 0.0308, 0.0419, 0.874], ["O", 0.5971, 0.1973, 0.6508], ["O", 0.8752, 0.6603, 0.613], ["O", 0.3723, 0.3252, 0.7518], ["La", 0.4623, 0.3721, 0.7032], ["O", 0.8642, 0.3311, 0.8212], ["O", 0.3552, 0.1964, 0.9586], ["Ga", 0.376, 0.1574, 0.7545], ["O", 0.3535, 0.1733, 0.6135], ["O", 0.4826, 0.5184, 0.9651], ["O", 0.4978, 0.8555, 0.9072], ["O", 0.6788, 0.8406, 0.6663], ["O", 0.5566, 0.516, 0.6145], ["O", 0.074, 0.539, 0.8665], ["O", 0.4649, 0.6072, 0.8553], ["O", 0.8229, 0.7794, 0.8722], ["O", 0.8443, 0.0046, 0.9093], ["La", 0.9323, 0.4693, 0.9456], ["La", 0.0834, 0.802, 0.7668], ["La", 0.2059, 0.951, 0.7], ["O", 0.9663, 0.8559, 0.6834], ["O", 0.1405, 0.771, 0.9613], ["La", 0.7622, 0.8619, 0.7113], ["O", 0.0724, 0.9, 0.8396], ["Ga", 0.4272, 0.084, 0.6338], ["O", 0.5723, 0.8928, 0.7246], ["O", 0.7303, 0.8814, 0.8235], ["O", 0.6335, 0.1484, 0.8955], ["O", 0.0814, 0.2123, 0.7848], ["La", 0.4297, 0.7441, 0.8132], ["La", 0.5594, 0.4447, 0.8545], ["O", 0.4906, 0.9866, 0.6124], ["La", 0.2617, 0.9794, 0.9357], ["La", 0.0594, 0.4177, 0.6899], ["O", 0.997, 0.4794, 0.6133], ["La", 0.0479, 0.5604, 0.8188], ["O", 0.5865, 0.6361, 0.9147], ["O", 0.6864, 0.5151, 0.6774], ["O", 0.051, 0.8915, 0.9097], ["O", 0.0142, 0.0024, 0.9612], ["La", 0.208, 0.4166, 0.8649], ["O", 0.9837, 0.2372, 0.6568], ["O", 0.8611, 0.3647, 0.7126], ["Ga", 0.4782, 0.9833, 0.8837], ["O", 0.4536, 0.1356, 0.7228], ["La", 0.4505, 0.6848, 0.9416], ["O", 0.5755, 0.2546, 0.842], ["La", 0.6895, 0.0731, 0.9355], ["O", 0.8248, 0.5127, 0.91], ["O", 0.4818, 0.9228, 0.8484], ["O", 0.4415, 0.6285, 0.7746], ["La", 0.6381, 0.5904, 0.7625], ["O", 0.2022, 0.4299, 0.7248], ["La", 0.3117, 0.3738, 0.7964], ["O", 0.2202, 0.1647, 0.695], ["O", 0.0127, 0.0061, 0.6148], ["O", 0.272, 0.6355, 0.672], ["O", 0.679, 0.8506, 0.6132], ["O", 0.4732, 0.9734, 0.9602], ["La", 0.1057, 0.1932, 0.7369], ["O", 0.1702, 0.4281, 0.9648], ["La", 0.0671, 0.2208, 0.9375], ["La", 0.8657, 0.576, 0.7109], ["O", 0.9649, 0.5535, 0.6665], ["O", 0.7203, 0.1575, 0.7768], ["O", 0.9846, 0.2082, 0.8535], ["O", 0.4232, 0.1538, 0.7904], ["O", 0.8791, 0.0977, 0.7218], ["La", 0.4626, 0.6176, 0.6447], ["O", 0.2763, 0.9538, 0.6538], ["O", 0.8292, 0.5499, 0.8491], ["O", 0.2309, 0.5072, 0.8196], ["O", 0.3197, 0.9933, 0.8869], ["O", 0.3607, 0.4037, 0.6643], ["La", 0.9918, 0.6976, 0.8811], ["O", 0.593, 0.5026, 0.8096], ["O", 0.7941, 0.6185, 0.9626], ["O", 0.8731, 0.2003, 0.9653], ["Ga", 0.9996, 0.318, 0.6232], ["La", 0.8402, 0.8152, 0.9333], ["La", 0.635, 0.8157, 0.8731], ["O", 0.1167, 0.7271, 0.7263], ["La", 0.8574, 0.8203, 0.6412], ["O", 0.8288, 0.1865, 0.609], ["La", 0.3796, 0.6705, 0.7296], ["La", 0.1689, 0.6994, 0.6408], ["O", 0.8537, 0.7562, 0.7439], ["La", 0.8279, 0.3234, 0.8715], ["La", 0.3477, 0.0613, 0.8344]]}, "structure_after_r2scan": {"lattice_angstrom": [[9.567, 5.524, 0.0], [-9.567, 5.524, 0.0], [0.0, 0.0, 48.799]], "sites_fractional": [["Ga", 0.9994, 0.4955, 0.5756], ["Ga", 0.1654, 0.8331, 0.5679], ["Ga", 0.0016, 0.0025, 0.578], ["Ga", 0.1715, 0.3342, 0.5742], ["Ga", 0.3375, 0.6652, 0.578], ["Ga", 0.3336, 0.1662, 0.5765], ["Ga", 0.5099, 0.5039, 0.5781], ["Ga", 0.67, 0.8349, 0.5765], ["Ga", 0.4968, 0.9924, 0.5754], ["Ga", 0.6652, 0.3291, 0.5667], ["Ga", 0.8351, 0.6656, 0.5767], ["Ga", 0.8329, 0.1648, 0.5719], ["N", 0.167, 0.6647, 0.5628], ["N", 0.3341, 0.0002, 0.5617], ["N", 0.1689, 0.1649, 0.5622], ["N", 0.3406, 0.5014, 0.5629], ["N", 0.5, 0.83, 0.5621], ["N", 0.499, 0.3323, 0.5618], ["N", 0.6726, 0.6692, 0.5622], ["N", 0.837, 0.9999, 0.5616], ["N", 0.6612, 0.1601, 0.5604], ["N", 0.8343, 0.4977, 0.5616], ["N", 0.9991, 0.8342, 0.5619], ["N", 0.0029, 0.334, 0.5607], ["Ga", 0.1677, 0.6647, 0.5218], ["Ga", 0.3353, 0.0022, 0.5214], ["Ga", 0.166, 0.1658, 0.5225], ["Ga", 0.3351, 0.5007, 0.5229], ["Ga", 0.5003, 0.832, 0.5226], ["Ga", 0.4972, 0.334, 0.5215], ["Ga", 0.667, 0.6672, 0.5228], ["Ga", 0.8338, 0.9985, 0.5221], ["Ga", 0.6658, 0.1638, 0.5205], ["Ga", 0.8356, 0.5023, 0.5213], ["Ga", 0.9976, 0.8341, 0.5217], ["Ga", 0.0012, 0.3336, 0.5215], ["N", 0.0, 0.5, 0.5086], ["N", 0.1667, 0.8333, 0.5086], ["N", 0.0, 0.0, 0.5086], ["N", 0.1667, 0.3333, 0.5086], ["N", 0.3333, 0.6667, 0.5086], ["N", 0.3333, 0.1667, 0.5086], ["N", 0.5, 0.5, 0.5086], ["N", 0.6667, 0.8333, 0.5086], ["N", 0.5, 0.0, 0.5086], ["N", 0.6667, 0.3333, 0.5086], ["N", 0.8333, 0.6667, 0.5086], ["N", 0.8333, 0.1667, 0.5086], ["Ga", 0.0, 0.5, 0.4685], ["Ga", 0.1667, 0.8333, 0.4685], ["Ga", 0.0, 0.0, 0.4685], ["Ga", 0.1667, 0.3333, 0.4685], ["Ga", 0.3333, 0.6667, 0.4685], ["Ga", 0.3333, 0.1667, 0.4685], ["Ga", 0.5, 0.5, 0.4685], ["Ga", 0.6667, 0.8333, 0.4685], ["Ga", 0.5, 0.0, 0.4685], ["Ga", 0.6667, 0.3333, 0.4685], ["Ga", 0.8333, 0.6667, 0.4685], ["Ga", 0.8333, 0.1667, 0.4685], ["N", 0.1667, 0.6667, 0.4554], ["N", 0.3333, 1.0, 0.4554], ["N", 0.1667, 0.1667, 0.4554], ["N", 0.3333, 0.5, 0.4554], ["N", 0.5, 0.8333, 0.4554], ["N", 0.5, 0.3333, 0.4554], ["N", 0.6667, 0.6667, 0.4554], ["N", 0.8333, 1.0, 0.4554], ["N", 0.6667, 0.1667, 0.4554], ["N", 0.8333, 0.5, 0.4554], ["N", 0.0, 0.8333, 0.4554], ["N", 1.0, 0.3333, 0.4554], ["Ga", 0.1667, 0.6667, 0.4153], ["Ga", 0.3333, 1.0, 0.4153], ["Ga", 0.1667, 0.1667, 0.4153], ["Ga", 0.3333, 0.5, 0.4153], ["Ga", 0.5, 0.8333, 0.4153], ["Ga", 0.5, 0.3333, 0.4153], ["Ga", 0.6667, 0.6667, 0.4153], ["Ga", 0.8333, 1.0, 0.4153], ["Ga", 0.6667, 0.1667, 0.4153], ["Ga", 0.8333, 0.5, 0.4153], ["Ga", 0.0, 0.8333, 0.4153], ["Ga", 1.0, 0.3333, 0.4153], ["N", 0.0, 0.5, 0.4022], ["N", 0.1667, 0.8333, 0.4022], ["N", 0.0, 0.0, 0.4022], ["N", 0.1667, 0.3333, 0.4022], ["N", 0.3333, 0.6667, 0.4022], ["N", 0.3333, 0.1667, 0.4022], ["N", 0.5, 0.5, 0.4022], ["N", 0.6667, 0.8333, 0.4022], ["N", 0.5, 0.0, 0.4022], ["N", 0.6667, 0.3333, 0.4022], ["N", 0.8333, 0.6667, 0.4022], ["N", 0.8333, 0.1667, 0.4022], ["Ga", 0.0, 0.5, 0.3621], ["Ga", 0.1667, 0.8333, 0.3621], ["Ga", 0.0, 0.0, 0.3621], ["Ga", 0.1667, 0.3333, 0.3621], ["Ga", 0.3333, 0.6667, 0.3621], ["Ga", 0.3333, 0.1667, 0.3621], ["Ga", 0.5, 0.5, 0.3621], ["Ga", 0.6667, 0.8333, 0.3621], ["Ga", 0.5, 0.0, 0.3621], ["Ga", 0.6667, 0.3333, 0.3621], ["Ga", 0.8333, 0.6667, 0.3621], ["Ga", 0.8333, 0.1667, 0.3621], ["N", 0.1667, 0.6667, 0.349], ["N", 0.3333, 1.0, 0.349], ["N", 0.1667, 0.1667, 0.349], ["N", 0.3333, 0.5, 0.349], ["N", 0.5, 0.8333, 0.349], ["N", 0.5, 0.3333, 0.349], ["N", 0.6667, 0.6667, 0.349], ["N", 0.8333, 1.0, 0.349], ["N", 0.6667, 0.1667, 0.349], ["N", 0.8333, 0.5, 0.349], ["N", 0.0, 0.8333, 0.349], ["N", 1.0, 0.3333, 0.349], ["H", 0.3333, 1.0, 0.3281], ["H", 0.1667, 0.1667, 0.3281], ["H", 0.3333, 0.5, 0.3281], ["H", 0.5, 0.8333, 0.3281], ["H", 0.6667, 0.6667, 0.3281], ["H", 0.6667, 0.1667, 0.3281], ["H", 0.8333, 0.5, 0.3281], ["H", 0.0, 0.8333, 0.3281], ["H", 1.0, 0.3333, 0.3281], ["Ga", 0.0022, 0.4992, 0.0095], ["Ga", 0.1595, 0.8268, 0.9971], ["Ga", 0.0048, 0.0051, 0.9985], ["Ga", 0.1703, 0.3517, 0.9988], ["Ga", 0.3315, 0.6646, 0.0083], ["Ga", 0.3351, 0.1754, 0.9959], ["Ga", 0.5023, 0.5051, 0.001], ["Ga", 0.669, 0.8382, 0.9995], ["Ga", 0.489, 0.9961, 0.9978], ["Ga", 0.6681, 0.3289, 0.9983], ["Ga", 0.8299, 0.6665, 0.9981], ["Ga", 0.8373, 0.1713, 0.0], ["N", 0.1672, 0.6693, 0.015], ["N", 0.3245, 0.0003, 0.0113], ["N", 0.1703, 0.1791, 0.0112], ["N", 0.3365, 0.502, 0.0157], ["N", 0.4985, 0.8345, 0.0133], ["N", 0.5046, 0.3363, 0.012], ["N", 0.6687, 0.6721, 0.0135], ["N", 0.8362, 0.0035, 0.0127], ["N", 0.6625, 0.161, 0.0123], ["N", 0.8336, 0.5001, 0.013], ["N", 0.9978, 0.8325, 0.0121], ["N", 0.0006, 0.3331, 0.0158], ["Ga", 0.1672, 0.6698, 0.0553], ["Ga", 0.3318, 0.0008, 0.0515], ["Ga", 0.1678, 0.1683, 0.0516], ["Ga", 0.3335, 0.4977, 0.0548], ["Ga", 0.5028, 0.8365, 0.0536], ["Ga", 0.4998, 0.3324, 0.0522], ["Ga", 0.6673, 0.6679, 0.0529], ["Ga", 0.8345, 0.0004, 0.0525], ["Ga", 0.6658, 0.1657, 0.0523], ["Ga", 0.8299, 0.5, 0.0536], ["Ga", 0.9995, 0.8335, 0.052], ["Ga", 0.0001, 0.3303, 0.0548], ["N", 0.0, 0.5, 0.0663], ["N", 0.1667, 0.8333, 0.0663], ["N", 0.0, 0.0, 0.0663], ["N", 0.1667, 0.3333, 0.0663], ["N", 0.3333, 0.6667, 0.0663], ["N", 0.3333, 0.1667, 0.0663], ["N", 0.5, 0.5, 0.0663], ["N", 0.6667, 0.8333, 0.0663], ["N", 0.5, 0.0, 0.0663], ["N", 0.6667, 0.3333, 0.0663], ["N", 0.8333, 0.6667, 0.0663], ["N", 0.8333, 0.1667, 0.0663], ["Ga", 0.0, 0.5, 0.1064], ["Ga", 0.1667, 0.8333, 0.1064], ["Ga", 0.0, 0.0, 0.1064], ["Ga", 0.1667, 0.3333, 0.1064], ["Ga", 0.3333, 0.6667, 0.1064], ["Ga", 0.3333, 0.1667, 0.1064], ["Ga", 0.5, 0.5, 0.1064], ["Ga", 0.6667, 0.8333, 0.1064], ["Ga", 0.5, 0.0, 0.1064], ["Ga", 0.6667, 0.3333, 0.1064], ["Ga", 0.8333, 0.6667, 0.1064], ["Ga", 0.8333, 0.1667, 0.1064], ["N", 0.1667, 0.6667, 0.1196], ["N", 0.3333, 1.0, 0.1196], ["N", 0.1667, 0.1667, 0.1196], ["N", 0.3333, 0.5, 0.1196], ["N", 0.5, 0.8333, 0.1196], ["N", 0.5, 0.3333, 0.1196], ["N", 0.6667, 0.6667, 0.1196], ["N", 0.8333, 1.0, 0.1196], ["N", 0.6667, 0.1667, 0.1196], ["N", 0.8333, 0.5, 0.1196], ["N", 0.0, 0.8333, 0.1196], ["N", 1.0, 0.3333, 0.1196], ["Ga", 0.1667, 0.6667, 0.1597], ["Ga", 0.3333, 1.0, 0.1597], ["Ga", 0.1667, 0.1667, 0.1597], ["Ga", 0.3333, 0.5, 0.1597], ["Ga", 0.5, 0.8333, 0.1597], ["Ga", 0.5, 0.3333, 0.1597], ["Ga", 0.6667, 0.6667, 0.1597], ["Ga", 0.8333, 1.0, 0.1597], ["Ga", 0.6667, 0.1667, 0.1597], ["Ga", 0.8333, 0.5, 0.1597], ["Ga", 0.0, 0.8333, 0.1597], ["Ga", 1.0, 0.3333, 0.1597], ["N", 0.0, 0.5, 0.1728], ["N", 0.1667, 0.8333, 0.1728], ["N", 0.0, 0.0, 0.1728], ["N", 0.1667, 0.3333, 0.1728], ["N", 0.3333, 0.6667, 0.1728], ["N", 0.3333, 0.1667, 0.1728], ["N", 0.5, 0.5, 0.1728], ["N", 0.6667, 0.8333, 0.1728], ["N", 0.5, 0.0, 0.1728], ["N", 0.6667, 0.3333, 0.1728], ["N", 0.8333, 0.6667, 0.1728], ["N", 0.8333, 0.1667, 0.1728], ["Ga", 0.0, 0.5, 0.2129], ["Ga", 0.1667, 0.8333, 0.2129], ["Ga", 0.0, 0.0, 0.2129], ["Ga", 0.1667, 0.3333, 0.2129], ["Ga", 0.3333, 0.6667, 0.2129], ["Ga", 0.3333, 0.1667, 0.2129], ["Ga", 0.5, 0.5, 0.2129], ["Ga", 0.6667, 0.8333, 0.2129], ["Ga", 0.5, 0.0, 0.2129], ["Ga", 0.6667, 0.3333, 0.2129], ["Ga", 0.8333, 0.6667, 0.2129], ["Ga", 0.8333, 0.1667, 0.2129], ["N", 0.1667, 0.6667, 0.226], ["N", 0.3333, 1.0, 0.226], ["N", 0.1667, 0.1667, 0.226], ["N", 0.3333, 0.5, 0.226], ["N", 0.5, 0.8333, 0.226], ["N", 0.5, 0.3333, 0.226], ["N", 0.6667, 0.6667, 0.226], ["N", 0.8333, 1.0, 0.226], ["N", 0.6667, 0.1667, 0.226], ["N", 0.8333, 0.5, 0.226], ["N", 0.0, 0.8333, 0.226], ["N", 1.0, 0.3333, 0.226], ["H", 0.3333, 1.0, 0.2469], ["H", 0.1667, 0.1667, 0.2469], ["H", 0.3333, 0.5, 0.2469], ["H", 0.5, 0.8333, 0.2469], ["H", 0.6667, 0.6667, 0.2469], ["H", 0.6667, 0.1667, 0.2469], ["H", 0.8333, 0.5, 0.2469], ["H", 0.0, 0.8333, 0.2469], ["H", 1.0, 0.3333, 0.2469], ["La", 0.1751, 0.1808, 0.6471], ["O", 0.8503, 0.5901, 0.7919], ["O", 0.6574, 0.8513, 0.9621], ["O", 0.5077, 0.5997, 0.7178], ["O", 0.2608, 0.2161, 0.8377], ["O", 0.6944, 0.3328, 0.961], ["O", 0.1506, 0.0098, 0.7485], ["La", 0.6498, 0.3223, 0.7973], ["La", 0.6806, 0.0287, 0.6425], ["La", 0.8321, 0.1195, 0.8083], ["La", 0.7868, 0.7111, 0.8251], ["O", 0.1945, 0.262, 0.8956], ["La", 0.7256, 0.4403, 0.6399], ["O", 0.2365, 0.7827, 0.8028], ["O", 0.1523, 0.324, 0.6113], ["O", 0.9987, 0.3775, 0.9114], ["O", 0.3239, 0.6588, 0.615], ["La", 0.5986, 0.4475, 0.9368], ["O", 0.6312, 0.4278, 0.7388], ["La", 0.6509, 0.1385, 0.7299], ["La", 0.0552, 0.0571, 0.8683], ["O", 0.583, 0.1918, 0.6517], ["O", 0.8683, 0.6564, 0.6127], ["O", 0.3309, 0.3057, 0.7522], ["La", 0.4384, 0.3561, 0.705], ["O", 0.8391, 0.3308, 0.8222], ["O", 0.3488, 0.1904, 0.9586], ["Ga", 0.3401, 0.1408, 0.7548], ["O", 0.343, 0.1655, 0.6137], ["O", 0.4829, 0.522, 0.9646], ["O", 0.4883, 0.8627, 0.9074], ["O", 0.6598, 0.8356, 0.6663], ["O", 0.5526, 0.5123, 0.614], ["O", 0.0353, 0.5469, 0.8624], ["O", 0.4294, 0.5899, 0.8576], ["O", 0.8256, 0.8162, 0.8717], ["O", 0.8494, 0.0382, 0.9155], ["La", 0.9399, 0.4759, 0.9441], ["La", 0.0273, 0.7919, 0.7668], ["La", 0.1835, 0.9395, 0.7009], ["O", 0.9456, 0.8445, 0.6854], ["O", 0.1379, 0.7707, 0.9612], ["La", 0.7202, 0.8528, 0.712], ["O", 0.0418, 0.8441, 0.8365], ["Ga", 0.415, 0.0761, 0.6347], ["O", 0.536, 0.8849, 0.7243], ["O", 0.6748, 0.8438, 0.8208], ["O", 0.6111, 0.1546, 0.8972], ["O", 0.0288, 0.1791, 0.7836], ["La", 0.4112, 0.7187, 0.8135], ["La", 0.4772, 0.3884, 0.8543], ["O", 0.483, 0.9848, 0.6125], ["La", 0.2522, 0.9792, 0.9344], ["La", 0.0097, 0.3951, 0.6909], ["O", 0.9942, 0.4778, 0.6132], ["La", 0.0317, 0.5648, 0.8157], ["O", 0.589, 0.6544, 0.9148], ["O", 0.6779, 0.5508, 0.6713], ["O", 0.0478, 0.9026, 0.9092], ["O", 0.0181, 0.0091, 0.9614], ["La", 0.1543, 0.417, 0.868], ["O", 0.9633, 0.2271, 0.6561], ["O", 0.808, 0.3556, 0.7088], ["Ga", 0.4659, 0.9874, 0.8831], ["O", 0.4185, 0.1217, 0.7229], ["La", 0.4457, 0.6887, 0.9417], ["O", 0.5524, 0.2373, 0.8417], ["La", 0.6756, 0.0767, 0.9363], ["O", 0.8148, 0.5062, 0.9106], ["O", 0.4732, 0.9173, 0.849], ["O", 0.3978, 0.6081, 0.7731], ["La", 0.5933, 0.5761, 0.7626], ["O", 0.1519, 0.4115, 0.7263], ["La", 0.2561, 0.34, 0.7966], ["O", 0.1936, 0.1536, 0.6952], ["O", 0.0051, 0.9952, 0.6151], ["O", 0.2495, 0.6172, 0.6753], ["O", 0.6782, 0.8517, 0.6132], ["O", 0.463, 0.9648, 0.9612], ["La", 0.0664, 0.1752, 0.7351], ["O", 0.1711, 0.4383, 0.966], ["La", 0.0649, 0.2243, 0.9355], ["La", 0.8348, 0.5813, 0.7087], ["O", 0.9464, 0.5521, 0.666], ["O", 0.7003, 0.1609, 0.7762], ["O", 0.9677, 0.1932, 0.8524], ["O", 0.4005, 0.1343, 0.7889], ["O", 0.8435, 0.0981, 0.717], ["La", 0.4575, 0.6047, 0.6473], ["O", 0.2628, 0.9455, 0.6544], ["O", 0.7612, 0.5331, 0.8535], ["O", 0.1949, 0.4892, 0.8201], ["O", 0.2994, 0.9826, 0.8849], ["O", 0.355, 0.386, 0.6629], ["La", 0.9701, 0.7066, 0.8796], ["O", 0.5324, 0.4709, 0.81], ["O", 0.7975, 0.633, 0.9616], ["O", 0.8736, 0.2183, 0.964], ["Ga", 0.99, 0.314, 0.6231], ["La", 0.8373, 0.8365, 0.9321], ["La", 0.6082, 0.8011, 0.8729], ["O", 0.0783, 0.7193, 0.7283], ["La", 0.8416, 0.8067, 0.6433], ["O", 0.8191, 0.1858, 0.6083], ["La", 0.336, 0.6532, 0.7277], ["La", 0.1599, 0.6888, 0.6429], ["O", 0.817, 0.7553, 0.7462], ["La", 0.7835, 0.3359, 0.869], ["La", 0.3149, 0.0008, 0.8288]]}, "definitions": "The barrier for holes is the channel's valence edge less the insulator's, and that for electrons is the insulator's conduction edge less the channel's. By our own rule, the glass's valence edge passes over one filled level for every 20 anions, which in oxides usually puts it 0.2 to 0.7 eV under the highest, and with nitrogen can put it further. Its conduction edge passes over up to as many empty levels that are spread over fewer than ten atoms.", "run_times": ["r²SCAN and HSE06 on the channel's crystal (4 atoms): 11 s on 16 vCPUs (Intel Xeon).", "melt, quench and vibrations of the glass with PET-MAD, 6 runs (95 atoms): 1,772 to 2,278 s each on 4 vCPUs (AMD EPYC, Intel Xeon).", "r²SCAN relaxation of the glass in the DFT code, 6 runs (95 atoms): 140 to 1,035 s each on 16 vCPUs (AMD EPYC).", "levels of the glass in the DFT code, once with HSE06 and twice with dielectric-dependent PBE0, 6 runs (95 atoms): 300 to 562 s each on 16 vCPUs (AMD EPYC, Intel Xeon).", "melt and quench of the insulator on the channel with PET-MAD, 10 runs (277 atoms): 1,305 to 1,828 s each on 16 vCPUs (AMD EPYC).", "r²SCAN relaxation of the stack in the DFT code, 10 runs (367 atoms): 391 to 1,354 s each on 16 vCPUs (AMD EPYC, Intel Xeon)."]}